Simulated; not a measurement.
{"formula": "TlPt2Se3", "space_group": "P-3m1", "property": "band gap under pressure", "method": {"name": "r²SCAN, from cells of slightly less and more volume with the shape and atoms relaxed, at 0 K", "program": "dft", "known_error": "In our tests of r²SCAN on nine mostly stiff crystals without moments, the gap's dE/d ln V was on average 1.0 eV from the measured one and its dE/dP 7 meV per GPa, though a soft crystal's error per GPa can be many times that."}, "notes": ["The slopes leave out spin–orbit coupling, which can change them."], "caution": "Some of these results are doubtful; see the notes after them.", "values": {"gap_slope_with_pressure_meV_per_GPa": null, "gap_slope_with_log_volume_eV": null, "least_direct_gap_slope_with_log_volume_eV": 3.53, "hydrostatic_bulk_modulus_GPa": 22.4}, "structure": {"cell": {"a": 7.465, "c": 6.019}, "sites": [["Tl", "2d", "1/3", "2/3", 0.3448], ["Pt", "1a", 0, 0, 0], ["Pt", "3e", 0.5, 0, 0], ["Se", "6i", 0.1695, 0.8305, 0.7916]], "relaxed_in": "r²SCAN", "starting_structure": "a calculated one from the Materials Project"}, "ground_state": {"method": "r²SCAN", "program": "dft", "energy_above_hull_meV_per_atom": 0, "band_gap_eV": 0.7, "band_gap_with_spin_orbit_eV": 0.67, "magnetic_order": "none"}, "notes_on_the_results": {"notes": ["With 2% less and more volume (steps of 0.02 in ln V), and the shape and atoms relaxed, the pressure changes by +0.49 and −0.41 GPa, which is a bulk modulus of 22.4 GPa. Each 1% of volume changes a by 0.04% and c by 0.91%.", "The r²SCAN gap changes by −160 meV when squeezed and by +135 meV when stretched. Those make no single slope, as the top of the valence bands moves to another k-point when stretched. The squeezed side alone gives a dE/d ln V of 8.02 eV and the stretched side 6.75, and neither counts as a result.", "The least direct gap changes by −72 meV when squeezed and by +70 meV when stretched, so its dE/d ln V is 3.53 eV and its dE/dP is −157.4 meV per GPa.", "The remaining notes are on the crystal's structure and ground state.", "Without spin–orbit coupling, a narrow gap in r²SCAN of a compound of Sb, Te, Hg or Tl can be too wide as well as too narrow."]}, "run_times": {"this_property": ["r²SCAN relaxation in a fixed cell, 5 runs (12 atoms, 150 k-points): from 11 s (1 step) to 18 s (4 steps) on 16 vCPUs (AMD EPYC), summing to 65 s.", "r²SCAN single point with band energies, 3 runs (12 atoms, bands at 38 k-points): from 30 s (5×5×5 k-mesh) to 33 s (150 k-points) on 4 vCPUs (AMD EPYC), summing to 94 s.", "Together these used 24 vCPU-minutes."]}}